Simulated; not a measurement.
{"formula": "ZrNiZn5", "space_group": "P4/mmm", "property": "orbital make-up of the electronic states", "method": {"name": "r²SCAN, with Löwdin's projections of the states", "program": "our DFT code", "known_error": "In our tests on 61 crystals, our DFT code and VASP agreed within 0.05 eV on a centre and 1 point on a share nine times in ten, but another choice of orbitals often changes a share by 10 to 60% of itself, and typically moves a centre by 0.1 eV, or by 0.3 for an early metal's d and 0.7 for a metal's p."}, "notes": ["Our DFT code projects the states on free atoms' orbitals, made orthogonal by Löwdin's method, and our own script averages over energy, so counts and shares are approximate.", "A shell's centre is the mean energy of the middle 80% of its filled states, over all its element's atoms, and its marks are the means around their 10% and 90% points. Its count includes its share of the bonds, so a formally empty shell has one too.", "In our tests against measurement (in arXiv:1505.05245 and arXiv:2007.11150), r²SCAN put the d states of Zn and Cd 1.6 to 3.2 eV too high.", "Energies are from the Fermi level, and states are counted down to −12 eV, or −17 for Zr 4d and Zn 3d. A shell may have gaps between its marks, so its centre is a mean and needn't be a level. Weight in a distant band can pull a mark far out, and the centre too.", "Densities of states are of both spins, and are converged to about 5%, except beside narrow peaks and in dips. Those at the Fermi level are averaged over about 0.1 eV, so beside a steep edge they take in its tail."], "caution": "Some of these results are doubtful; see the notes after them.", "structure": {"cell": {"a": 4.139, "c": 6.351}, "sites": [["Zr", "1a", 0, 0, 0], ["Ni", "1b", 0, 0, 0.5], ["Zn", "1c", 0.5, 0.5, 0], ["Zn", "4i", 0, 0.5, 0.299]], "relaxed_in": "r²SCAN", "starting_structure": "a calculated one from the Alexandria database"}, "values": {"filled_shells": {"Zr 4d": {"electrons_per_atom": 4.0, "centre_eV": -1.77, "lower_mark_eV": -5.7, "upper_mark_eV": -0.3}, "Ni 3d": {"electrons_per_atom": 9.1, "centre_eV": -1.78, "lower_mark_eV": -2.9, "upper_mark_eV": -1.0}, "Zn 3d": {"electrons_per_atom": 10.0, "centre_eV": -7.12, "lower_mark_eV": -7.6, "upper_mark_eV": -6.7}}, "states_at_the_fermi_level_per_eV_per_atom": 0.37, "mean_states_per_eV_per_atom_in_ranges_from_the_fermi_level": {"−1.5 to 0 eV": 0.68, "−0.3 to 0 eV": 0.47, "0 to 0.3 eV": 0.37, "0 to 1.5 eV": 0.31}, "shares_at_the_fermi_level_percent": {"Zr 4d": 41, "Ni 3d": 14, "Zn 3d": 2, "the rest": 43}, "states_at_the_fermi_level_per_eV_per_atom_of_its_element": {"Zr 4d": 1.07, "Ni 3d": 0.37, "Zn 3d": 0.009}}, "ground_state": {"method": "r²SCAN", "program": "our DFT code", "energy_above_hull_meV_per_atom": 40, "magnetic_order": "none"}, "notes_on_the_results": {"notes": ["Within 1.5 eV of the Fermi level the density of states, per eV and atom and averaged over about 0.1 eV, is highest (1.49) at the lower end of that range. Within 1.5 eV of the Fermi level it is lowest (0.15) at the upper end of that range.", "The rest of the states lies in shells that aren't named, such as most elements' outer s, or in no orbital, as between the atoms. At the Fermi level it is so large that the named shells are a poor description. Most metals' empty p shells aren't projected on, so their neighbours' counts and shares take in part of that weight."]}, "run_times": {"this_property": ["Our DFT code, r²SCAN single point with density of states (7 atoms, 486 k-points, 2,816-point k-mesh for the density of states): 25 s on 4 vCPUs (AMD EPYC)."]}}